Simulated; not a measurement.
{"formula": "CaZrO3", "space_group": "Pnma", "property": "barrier to an ion's migration", "of": {"ion": "O", "charge": -2, "mechanism": "vacancy", "path": "the easiest"}, "method": {"name": "r²SCAN in a supercell, on paths from nudged elastic bands in the learned potential PET-MAD", "program": "The DFT code, with UPET 0.3.1 and ASE 3.30 for the paths", "known_error": "For doubly charged ions in crystals without moments we have compared only four barriers with measurements, which plain r²SCAN missed by 0.1 to 0.3 eV, three of them too low."}, "notes": ["The barrier is the least energy, above the lowest form of one isolated vacancy, at which the hops that were found join into an endless path. The energy to make the vacancy, its binding to other defects, and zero-point motion are left out.", "The supercell has 80 atoms and repeats every 11.2 Å, with the crystal's lattice held. The vacancy is made by removing O²⁻, against a uniform background charge, so no polaron goes with it.", "The potential's own values come from structures that the learned potential PET-MAD relaxed and DFT didn't. The potential was trained on r²SCAN, and has no notion of charge.", "An element's sites are numbered in the order in which the structure lists them.", "Fixed settings of the search for hops, unless a run says otherwise: BFGS relaxes the defect's forms to 0.015 eV/Å or for 150 steps, whichever comes first. A band starts with 5 to 9 images between its ends, and has springs of 1 eV/Å² and the improved tangent. FIRE moves it to 0.3 eV/Å or for 25 steps, and then, with its top image climbing and looser limits for the others, to 0.04 eV/Å or for 80 steps. A band that passes a resting place is split there. A top image that hasn't settled is then moved on its own, by BFGS. A hop is given up if its ends relax to other places, if over 0.12 eV/Å is left on its top image, or if an atom jumps over 2.2 Å between images. In a larger cell BFGS relaxes each form and saddle to 0.01 eV/Å or for 110 steps, with a saddle kept from moving along its band. Any band still running 120 minutes into the search is stopped, and so is any relaxation at 180 minutes.", "Fixed settings of DFT's correction of a hop: it takes up to 10 quasi-Newton steps, which start from the potential's force constants and move no atom over 0.2 Å. They end once the next is predicted to change the energy by under 0.02 eV, or 0.06 after the last that is allowed, and that change is added. A saddle whose first forces reach 0.15 eV/Å (rms) is also tested by a step off it, if any step is left.", "The remaining notes are on the crystal's structure and ground state.", "The gap in r²SCAN is typically 20 to 30% too narrow, by our tests."], "caution": "Some of these results are doubtful; see the notes after them.", "values": {"barrier_eV": 0.55, "path_crosses_the_crystal": "in the bc plane", "hops_calculated_in_DFT": [{"between": "O1 and O2", "length_Å": 2.92, "saddle_above_the_lowest_form_eV": 0.54}, {"between": "O1 and O2", "length_Å": 2.91, "saddle_above_the_lowest_form_eV": 0.55}, {"between": "O2 and O2", "length_Å": 2.99, "saddle_above_the_lowest_form_eV": 0.62}, {"between": "O2 and O2", "length_Å": 2.94, "direction": "in the ac plane", "saddle_above_the_lowest_form_eV": 0.65}], "energy_above_the_lowest_form_eV": {"O1": 0.0, "O2": 0.02}, "neighbours_of_the_moving_ion": {"at_the_limiting_saddle": "1 Zr at 1.97 Å and 2 Ca at 2.27 to 2.31 Å", "nearest_other_atom_there": "O at 2.73 Å", "nearest_Zr_there_had_they_not_moved": "1.82 Å", "nearest_Zr_when_it_is_on_its_lattice_site": "2 at 2.10 Å"}, "by_the_learned_potential_alone": {"barrier_without_size_correction_eV": 0.83, "energies_along_the_limiting_hop_without_size_correction_eV": [0.04, 0.14, 0.58, 0.83, 0.52, 0.32, 0.01], "limiting_hop_bows_by_Å": 0.3}}, "structure": {"cell": {"a": 5.77, "b": 8.013, "c": 5.579}, "sites": [["Ca", "4c", 0.0516, 0.25, 0.4861], ["Zr", "4a", 0, 0, 0], ["O", "4c", 0.4583, 0.25, 0.6079], ["O", "8d", 0.2002, 0.5573, 0.6976]], "relaxed_in": "r²SCAN", "starting_structure": "a measured one from the Crystallography Open Database"}, "ground_state": {"method": "r²SCAN", "program": "dft", "energy_above_hull_meV_per_atom": 0, "magnetic_order": "none"}, "notes_on_the_results": {"notes": ["As the potential relaxes it in this supercell, without DFT, the vacancy is lowest at O2. It is 0.03 eV higher at O1.", "The barrier isn't corrected for the strain between the defect and its periodic copies, which is often worth 0.1 eV. The potential's correction, from a cell of 320 atoms (16.1 Å), wasn't applied, since the potential is too far from r²SCAN here. By a sum over point charges, the charge's interaction with its copies makes the barrier too high by about 0.5 eV divided by the static permittivity, which wasn't calculated.", "On the potential's vacancy and saddle, r²SCAN found forces of 0.76 eV/Å (rms). Relaxing them in r²SCAN moved atoms by up to 0.30 Å. That took 5 steps for the vacancy and 1 step for the saddle.", "Joining hops into one network in all three directions takes 0.63 eV, by a calculation that rests partly on structures which only the potential relaxed.", "In the supercell the potential has 0.83 eV for the saddle that limits its own easiest path, and on the same structures, with no atom moved, a second potential, PET-OMat, has 0.67 eV.", "The search follows a limited number of forms and hops, and can miss a lower path. Of 14 candidate hops, 9 were followed to a saddle.", "The remaining notes are on the crystal's structure and ground state.", "Learned potentials relaxed some other structures of this formula and put them higher, and DFT didn't calculate them, so one may still be lower."]}, "run_times": {"this_property": ["The learned potential PET-MAD, relaxations and nudged elastic bands for a vacancy's hops (79 atoms, at least 9 paths, minima and saddles relaxed again with 319 atoms): 8.6 min on 16 vCPUs (AMD EPYC).", "The learned potential PET-MAD, finite-difference Hessian to precondition DFT's steps, 6 runs (79 atoms): 48 to 56 s each on 4 vCPUs (Intel Xeon), summing to 5.1 min.", "r²SCAN single point, 20 runs (79 atoms, 1 k-point, charged cell): 25 to 43 s each on 4 vCPUs (AMD EPYC), summing to 12 min.", "Together these used 3.5 vCPU-hours."]}}